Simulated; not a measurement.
{"formula": "CdZn4Se4S", "space_group": "Imm2", "property": "point defect", "of": {"defect": "Se vacancy", "site": ["Se", "4d", 0, 0.3016, 0.2743]}, "method": {"name": "DD-RSH-CAM supercell at one k-point, with the atoms held where r²SCAN left them after a search in PBEsol, and corrected for its size", "program": "VASP 6.6.1, with our DFT code for the band gap and the permittivities, and pydefect 0.10.1 for the correction", "known_error": "Seven anion vacancies' levels were 0.2 eV from measured ones on average."}, "notes": ["The remaining notes are on the crystal's structure and ground state.", "The gap in r²SCAN is typically 20 to 30% too narrow, by our tests."], "caution": "Some of these results are doubtful; see the notes after them.", "values": {"host_band_gap_eV": 2.91, "stable_charges": [2, 0], "further_charges_may_be_stable": true, "transition_levels": [{"charges": "+2/0", "above_valence_band_eV": 1.85, "below_conduction_band_eV": 1.05}]}, "structure": {"cell": {"a": 4.03, "b": 20.11, "c": 5.722}, "sites": [["Cd", "2a", 0, 0, 0], ["Zn", "4d", 0, 0.203, 0.0213], ["Zn", "4d", 0, 0.4007, 0.0198], ["Se", "4d", 0, 0.105, 0.2758], ["Se", "4d", 0, 0.3016, 0.2743], ["S", "2b", 0, 0.5, 0.2309]], "relaxed_in": "r²SCAN", "starting_structure": "a calculated one from the Materials Project"}, "ground_state": {"method": "r²SCAN", "program": "our DFT code", "energy_above_hull_meV_per_atom": 13, "magnetic_order": "none"}, "notes_on_the_results": {"notes": ["Charges from +2 to 0 were calculated, in a supercell of 50 atoms whose images lie 9.9 Å apart. There, at one mean-value k-point, away from Γ, VASP relaxed eight defect structures with PBEsol, and then, with r²SCAN, the best at each charge that the defect held. A relaxation stops, often at its first step in the second functional, once it is predicted to gain under 4 meV more in the first or 8 meV in the second, and that gain is counted. One that runs out of steps may have up to 50 meV left. The size correction (after Kumagai and Oba) uses a static permittivity of 9.5. Of two sites it is on the one that is lowest at a charge of +2, by 0.02 eV in PBEsol. Its other charges were started only there, and on another site its levels may differ.", "VASP then ran DD-RSH-CAM on three of the defect's structures and on the perfect cell, with the atoms held. Those are the states that were stable in r²SCAN or might become so, and the hybrid hasn't tested any other charge. The valence-band top is the perfect cell's highest level, moved by r²SCAN's step from its k-point to the true top, and the gap of 2.9 eV is DD-RSH-CAM's by our DFT code. DD-RSH-CAM's share of exact exchange falls from 100% at short range to 16% at long range, which is the inverse of the crystal's electronic permittivity, and is half way between at 0.4 Å.", "As the Fermi level rises through the gap, the defect's charge seems to go from +2 to 0. (+2/0) lies 1.85 eV above the valence-band top and 1.05 eV below the conduction-band bottom. It takes more than one electron at once (negative U), and there the charge +1 lies 0.37 eV higher. No negative state was found to be stable in the gap.", "Counting from the valence-band top, the study from r²SCAN's energies, in HSE06's gap of 2.3 eV, has (+2/0) at 1.46 eV. That puts (+2/0) 0.84 eV below HSE06's conduction-band bottom.", "At a charge of +2, its 4 nearest Zn (at first 2.46 Å away) move about 0.6 Å outwards. At a charge of 0, its 4 nearest Zn (at first 2.46 Å away) move by up to 0.5 Å outwards and 0.7 Å inwards.", "No run was made at a negative charge, since the search stops where PBEsol shows no level of the defect's own for more electrons, so such a state isn't ruled out.", "The study in r²SCAN has these doubts, which the hybrid hasn't tested. With the Fermi level at the conduction-band bottom, S on Se's site and a distant vacancy of S together cost 1.1 eV less, so there this vacancy may turn into such a pair. A separate search, for the crystal's doping limits, found this defect lower, with a formation energy at the valence-band top of 4.41 eV at a charge of −1 and 6.69 eV at −2, though perhaps on another site. So a stable charge or a level may be missing or wrong here."]}, "run_times": {"this_property": ["Our DFT code, r²SCAN DFPT permittivity and Born charges with their ground state (10 atoms, 60 k-points, 405-point k-mesh for the density and further k-points of its own for the field's response): 77 s on 16 vCPUs (AMD EPYC).", "Our DFT code, RPA@r²SCAN dielectric matrix at one q-point with its ground state (10 atoms, 9 k-points, 967 empty bands, 150 eV screening cutoff): 58 s on 16 vCPUs (AMD EPYC).", "Our DFT code, DD-RSH-CAM single point (10 atoms, 48 k-points): 68 s on 16 vCPUs (AMD EPYC).", "Our DFT code, r²SCAN single point (10 atoms, 40 k-points): 6 s on 4 vCPUs (AMD EPYC 9R45).", "Our DFT code, HSE06 single point (10 atoms, 48 k-points): 54 s on 16 vCPUs (Intel Xeon).", "Our DFT code, r²SCAN single point with band energies (10 atoms, 100 k-points, bands at 4 k-points): 33 s on 4 vCPUs (Intel Xeon Platinum 8259CL).", "Our DFT code, r²SCAN DFPT Γ-point phonons, permittivity and Born charges with their ground state (10 atoms, 60 k-points, 405-point k-mesh for the density and further k-points of its own for the field's response): 6.5 min on 4 vCPUs (Intel Xeon 6975P-C).", "pydefect, finite-size charge corrections, 9 runs: 2 to 4 s each on 4 vCPUs (AMD EPYC), summing to 25 s.", "Its runs, timed or not, include those on the perfect crystal, and the semilocal search for the defect's structures."]}}